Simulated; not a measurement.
{"material": "amorphous SiO₂/largely crystalline HfO₂ with an oxide layer of Ge, at 3.6×10¹⁴ cations/cm²", "family": "thinner and thicker dipole layers between amorphous silica and largely crystalline hafnia", "design": {"dopant": "Ge", "codopant": null, "share": 50, "cations": 4}, "added_cations_1e14_per_cm2": {"Ge": 3.63}, "method": "Learned potentials made this structure. NEP89 quenched the two films, and PET-MAD relaxed them, and then, with every mass set to 25 u, melted the middle of the stack at 5000 K, held it at 3200 K for 4.5 ps, cooled it to 1400 K in 9 ps and then to 100 K, and relaxed it. r²SCAN at 500 eV (PAW, Γ point, dipole correction) then relaxed it for up to 12 steps, towards 0.12 eV/Å. Atoms tagged 0 stayed where the potentials put them, and those tagged 2 moved as one body. The undoped stacks' and crystalline oxides' values were calculated beforehand in the DFT code, with the same PAW files. A threshold shift is the vacuum step of a blank, which is the same stack with a layer of HfO₂, less this stack's. The blank's layer has as many cations as this one. What HSE06 adds to the blank is taken from a blank with eight. No cell was tested for whether bonds still join the silica to the hafnia.", "check_against_measurements": "At this dose the method failed its check. With La, Al and Y, mean shifts from the blank were 0.165 V off, where predicting no shift gives 0.166, though the three came out in the measured order. From the stack with no layer, which wasn't the check's zero, they were 0.05 V off. The measured values were interpolated or scaled from other doses, and the other elements and quantities are unchecked at this one. No measured shift was compared for Ge.", "limits": "There is no silicon channel, gate metal or fixed charge, and the layer was put at the interface by hand. The potentials have no explicit long-range electrostatics. PET-MAD's energies favour large dipoles more than r²SCAN's do, so it probably exaggerates differences between layers. The slab's free faces can set its gap. The melt's height is fixed by an assumed volume for each oxide, which the added thickness mostly repeats.", "note": "This is one small glass. Its step scatters from glass to glass by 0.6 to 1.2 V, depending on the layer, so only the mean of many is a prediction. A state's shares are as the DFT code divides it among the atoms, and another division would give other shares.", "zero_of_the_shifts": "The blank only adds HfO₂ to HfO₂, which should shift nothing, yet its vacuum step lies 0.21 ± 0.05 V from that of the stack with no layer, for an unknown cause. So the zero of these shifts is unsure by about that much, and those from the blank were mostly more negative than the measured ones.", "threshold_shift_of_all_cells_V": {"mean": 0.013, "standard_error": 0.075, "cells": 125, "mean_from_the_stack_with_no_layer": 0.232}, "r2SCAN": {"vacuum_step_hafnia_less_silica_eV": -1.857, "slab_gap_eV": 4.183, "highest_filled_state_shares": {"O": 0.93, "Si": 0.01, "Hf": 0.06, "Ge": 0.0}, "lowest_empty_state_shares": {"O": 0.4, "Si": 0.0, "Hf": 0.59, "Ge": 0.01}, "threshold_shift_V": 0.899, "largest_force_left_eV_per_angstrom": 0.107, "dopants": {"Ge": {"effective_coordination_number": 3.95, "oxygen_bond_angstrom": 1.746, "share_of_its_oxygens_on_Si": 0.43, "share_of_its_oxygens_on_Hf": 0.43}}, "Si_O_Si_bridges": 41, "oxygens_on_one_Si": 14, "O_O_bonds": 0}, "structure_from_the_learned_potentials": {"cell_angstrom": [10.5, 10.5, 28.0], "elements": "O O O Si O O Si Si O O O O O O Si O O Si Si O O O Si O O Si Si Si Si O O O Si Si O O O O O O O O O Si O Si O O O O O O Si Si Si O Si O Si O Si O O Si O Si Si O O O O O O O Hf O O O Hf O O O Hf O O O O Hf Hf Hf O Hf Hf Hf O Hf Hf O Hf O Hf Hf O O O Hf Hf O O O O O Hf O O O Hf O O O Hf Hf O Hf O Hf Hf O O O O O O O O O Hf O O O O O O O O O Ge O O Ge O Ge Ge O O O", "tags": "001010111011001110000110000011110101011110001100110011000111111100001100212122211211121222112121112111212212211112122212222121111112221122221212111111111111", "positions_angstrom": [[1.993, 1.491, 8.946], [4.124, 2.274, 7.549], [2.822, 1.525, 14.376], [9.264, 4.665, 6.025], [8.577, 9.07, 10.336], [5.684, 2.677, 5.518], [4.806, 9.003, 9.286], [4.096, 4.104, 11.19], [8.29, 1.055, 10.304], [8.797, 4.752, 7.579], [6.965, 8.743, 12.605], [1.028, 5.788, 9.831], [2.145, 7.383, 8.009], [10.11, 0.345, 8.701], [5.956, 6.156, 9.68], [0.208, 7.943, 15.285], [3.689, 3.239, 9.868], [0.971, 0.713, 7.939], [4.201, 2.12, 5.943], [4.209, 0.537, 5.581], [8.827, 8.846, 6.034], [7.133, 2.206, 12.253], [8.691, 10.349, 9.319], [0.707, 1.694, 6.656], [6.186, 9.282, 6.014], [2.077, 8.446, 6.776], [9.853, 7.606, 6.344], [4.667, 9.713, 6.402], [6.096, 2.742, 13.372], [4.328, 6.867, 16.69], [5.104, 7.397, 8.95], [6.644, 5.045, 8.719], [0.854, 7.152, 8.974], [8.296, 2.396, 11.158], [7.365, 2.613, 7.648], [7.03, 6.967, 10.618], [4.688, 10.034, 7.99], [3.444, 9.309, 10.103], [0.579, 6.166, 12.4], [0.961, 8.395, 10.106], [5.526, 6.829, 13.841], [10.065, 7.369, 7.971], [2.804, 2.816, 5.37], [7.881, 3.848, 8.566], [5.649, 1.654, 14.498], [6.54, 8.105, 14.035], [1.689, 9.894, 7.381], [1.978, 3.761, 7.647], [2.647, 4.618, 11.719], [5.0, 5.339, 10.711], [3.549, 8.567, 6.101], [7.71, 10.076, 8.038], [0.35, 9.348, 16.109], [1.732, 5.899, 11.325], [2.926, 2.761, 8.516], [8.186, 3.61, 5.352], [1.425, 3.113, 6.262], [6.018, 9.432, 10.275], [8.259, 6.341, 15.589], [7.959, 7.629, 14.696], [7.174, 8.54, 10.99], [9.637, 3.042, 11.773], [0.825, 1.145, 12.46], [2.31, 8.658, 11.042], [9.304, 6.249, 5.608], [7.235, 2.443, 6.026], [7.643, 9.903, 6.427], [7.726, 0.898, 5.736], [8.105, 3.567, 10.08], [2.787, 7.139, 11.353], [0.268, 4.088, 5.691], [0.856, 7.983, 5.793], [8.282, 4.813, 22.596], [9.299, 8.264, 19.07], [1.738, 3.06, 22.22], [1.119, 3.737, 13.82], [8.28, 1.314, 22.592], [0.266, 10.061, 20.834], [9.653, 8.31, 21.121], [4.154, 1.329, 18.999], [5.796, 8.988, 15.179], [0.264, 3.062, 20.833], [5.311, 8.744, 17.121], [9.172, 5.314, 14.64], [0.816, 10.363, 14.926], [2.989, 10.068, 20.637], [3.959, 8.355, 18.858], [1.738, 10.061, 22.222], [1.739, 6.56, 22.216], [6.989, 6.561, 22.224], [4.847, 3.36, 12.473], [2.701, 2.838, 18.55], [4.405, 8.313, 21.118], [2.717, 10.26, 18.533], [3.033, 8.313, 22.588], [8.338, 9.94, 18.339], [8.11, 6.595, 18.594], [6.878, 8.102, 18.192], [6.985, 3.06, 22.22], [1.438, 9.398, 17.31], [8.159, 3.185, 18.486], [2.511, 3.352, 15.258], [0.59, 1.312, 22.648], [1.248, 6.788, 17.816], [3.033, 4.81, 22.586], [9.652, 1.311, 21.121], [0.44, 4.969, 17.448], [5.841, 8.315, 22.648], [5.514, 3.06, 20.83], [9.365, 2.24, 14.36], [8.909, 1.336, 18.876], [6.869, 5.775, 16.201], [5.32, 1.292, 16.424], [2.991, 6.563, 20.632], [4.23, 4.691, 15.24], [5.517, 6.563, 20.834], [4.4, 1.31, 21.12], [0.592, 4.814, 22.646], [9.221, 6.443, 16.909], [8.24, 10.062, 20.637], [6.988, 10.061, 22.22], [9.65, 4.812, 21.121], [8.283, 8.311, 22.594], [5.497, 4.538, 17.124], [0.592, 8.308, 22.647], [2.968, 6.485, 18.52], [0.885, 6.414, 14.33], [2.236, 9.455, 12.478], [4.013, 2.84, 16.818], [1.553, 1.292, 18.856], [9.471, 4.78, 18.994], [8.239, 6.561, 20.638], [0.267, 6.561, 20.826], [5.84, 4.811, 22.645], [9.08, 3.652, 16.704], [1.797, 4.664, 18.887], [4.404, 4.811, 21.116], [5.839, 1.311, 22.647], [2.986, 3.057, 20.633], [3.031, 1.313, 22.596], [4.282, 4.838, 18.728], [8.236, 3.065, 20.636], [9.412, 9.81, 16.723], [5.519, 10.062, 20.828], [6.551, 2.783, 17.219], [6.561, 10.498, 17.415], [4.185, 6.422, 14.888], [1.565, 5.224, 15.75], [1.414, 3.087, 16.899], [8.588, 3.633, 15.003], [6.966, 3.799, 14.326], [1.837, 0.277, 13.591], [0.089, 2.557, 13.111], [4.002, 10.286, 16.862], [6.913, 4.885, 18.637], [2.753, 7.059, 14.218]]}, "structure_after_r2SCAN": {"cell_angstrom": [10.5, 10.5, 28.0], "elements": "O O O Si O O Si Si O O O O O O Si O O Si Si O O O Si O O Si Si Si Si O O O Si Si O O O O O O O O O Si O Si O O O O O O Si Si Si O Si O Si O Si O O Si O Si Si O O O O O O O Hf O O O Hf O O O Hf O O O O Hf Hf Hf O Hf Hf Hf O Hf Hf O Hf O Hf Hf O O O Hf Hf O O O O O Hf O O O Hf O O O Hf Hf O Hf O Hf Hf O O O O O O O O O Hf O O O O O O O O O Ge O O Ge O Ge Ge O O O", "tags": "001010111011001110000110000011110101011110001100110011000111111100001100212122211211121222112121112111212212211112122212222121111112221122221212111111111111", "positions_angstrom": [[1.993, 1.491, 8.946], [4.124, 2.274, 7.549], [2.766, 1.215, 14.309], [9.264, 4.665, 6.025], [8.602, 9.077, 10.342], [5.684, 2.677, 5.518], [4.811, 8.965, 9.254], [4.135, 4.055, 11.145], [8.19, 1.065, 10.183], [8.797, 4.752, 7.579], [6.949, 8.537, 12.532], [1.022, 5.729, 9.727], [2.145, 7.383, 8.009], [10.11, 0.345, 8.701], [5.954, 6.115, 9.61], [0.182, 7.57, 15.078], [3.745, 3.201, 9.832], [0.971, 0.713, 7.939], [4.201, 2.12, 5.943], [4.209, 0.537, 5.581], [8.827, 8.846, 6.034], [7.16, 2.134, 12.204], [8.693, 10.335, 9.297], [0.707, 1.694, 6.656], [6.186, 9.282, 6.014], [2.077, 8.446, 6.776], [9.853, 7.606, 6.344], [4.667, 9.713, 6.402], [6.038, 2.53, 13.292], [4.241, 6.53, 16.478], [5.09, 7.36, 8.903], [6.604, 4.999, 8.643], [0.854, 7.152, 8.974], [8.28, 2.365, 11.079], [7.365, 2.613, 7.648], [7.096, 6.912, 10.468], [4.688, 10.034, 7.99], [3.454, 9.248, 10.082], [0.546, 5.982, 12.259], [0.953, 8.353, 10.122], [5.52, 6.499, 13.673], [10.065, 7.369, 7.971], [2.804, 2.816, 5.37], [7.881, 3.848, 8.566], [5.559, 1.351, 14.303], [6.515, 7.79, 13.894], [1.689, 9.894, 7.381], [1.978, 3.761, 7.647], [2.662, 4.518, 11.651], [5.044, 5.3, 10.696], [3.549, 8.567, 6.101], [7.71, 10.076, 8.038], [0.266, 8.964, 15.917], [1.733, 5.775, 11.212], [2.926, 2.761, 8.516], [8.186, 3.61, 5.352], [1.425, 3.113, 6.262], [6.033, 9.366, 10.24], [8.224, 5.99, 15.431], [7.926, 7.275, 14.539], [7.199, 8.463, 10.917], [9.697, 2.89, 11.626], [0.835, 0.884, 12.336], [2.344, 8.534, 10.996], [9.304, 6.249, 5.608], [7.235, 2.443, 6.026], [7.643, 9.903, 6.427], [7.726, 0.898, 5.736], [8.072, 3.613, 10.097], [2.799, 7.001, 11.213], [0.268, 4.088, 5.691], [0.856, 7.983, 5.793], [8.176, 4.373, 22.397], [9.205, 7.824, 18.875], [1.631, 2.62, 22.021], [1.102, 3.505, 13.695], [8.173, 0.874, 22.392], [0.16, 9.622, 20.635], [9.546, 7.871, 20.922], [4.075, 0.901, 18.798], [5.744, 8.635, 15.042], [0.158, 2.623, 20.633], [5.238, 8.355, 16.97], [9.118, 4.947, 14.476], [0.681, 10.059, 14.786], [2.883, 9.628, 20.437], [3.877, 7.942, 18.681], [1.632, 9.621, 22.023], [1.632, 6.12, 22.016], [6.883, 6.121, 22.024], [4.853, 3.239, 12.395], [2.627, 2.418, 18.356], [4.298, 7.873, 20.919], [2.63, 9.83, 18.331], [2.926, 7.873, 22.389], [8.241, 9.504, 18.159], [8.004, 6.172, 18.384], [6.776, 7.71, 18.077], [6.879, 2.62, 22.021], [1.36, 8.973, 17.109], [8.085, 2.742, 18.304], [2.494, 3.048, 15.14], [0.483, 0.872, 22.449], [1.135, 6.406, 17.752], [2.926, 4.37, 22.387], [9.546, 0.871, 20.921], [0.373, 4.575, 17.312], [5.735, 7.875, 22.449], [5.408, 2.62, 20.631], [9.359, 1.929, 14.157], [8.831, 0.895, 18.697], [6.84, 5.491, 16.133], [5.237, 0.881, 16.223], [2.885, 6.123, 20.433], [4.238, 4.336, 15.081], [5.411, 6.123, 20.634], [4.293, 0.87, 20.921], [0.485, 4.374, 22.447], [9.201, 6.058, 16.737], [8.134, 9.622, 20.438], [6.881, 9.621, 22.021], [9.544, 4.372, 20.922], [8.176, 7.871, 22.395], [5.473, 4.113, 16.95], [0.485, 7.869, 22.448], [2.887, 6.075, 18.317], [0.851, 6.007, 14.19], [2.307, 9.215, 12.475], [3.967, 2.452, 16.645], [1.48, 0.87, 18.635], [9.384, 4.357, 18.813], [8.133, 6.121, 20.439], [0.16, 6.121, 20.627], [5.734, 4.371, 22.446], [9.039, 3.256, 16.555], [1.734, 4.248, 18.724], [4.297, 4.371, 20.917], [5.732, 0.871, 22.448], [2.879, 2.617, 20.434], [2.925, 0.873, 22.397], [4.211, 4.422, 18.509], [8.13, 2.625, 20.437], [9.32, 9.362, 16.549], [5.412, 9.622, 20.628], [6.489, 2.341, 17.055], [6.483, 10.098, 17.228], [4.173, 6.064, 14.704], [1.6, 4.912, 15.691], [1.346, 2.707, 16.719], [8.556, 3.269, 14.867], [6.882, 3.484, 14.373], [1.771, -0.002, 13.523], [0.103, 2.31, 12.946], [3.92, 9.883, 16.675], [6.839, 4.434, 18.477], [2.726, 6.608, 13.986]]}, "run_times": ["melt and quench of 2 cells with the learned potential PET-MAD, 64 runs (156 atoms): 2,518 to 5,607 s each on 4 vCPUs (AMD EPYC, Intel Xeon).", "r²SCAN relaxation, 128 runs (156 atoms): 89 to 1,239 s each on 16 vCPUs (AMD EPYC, Intel Xeon).", "HSE06 single point, 3 runs (156 atoms): 444 to 1,556 s each on 16 vCPUs (AMD EPYC, Intel Xeon)."]}